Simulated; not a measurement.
{"formula": "Be2Sn2As3P", "space_group": "C2", "property": "vacancy", "of": {"defect": "As vacancy", "site": ["As", "4c", 0.2499, 0.7439, 0.6952], "charge": 0}, "method": {"name": "r²SCAN supercell, relaxed in a fixed cell", "program": "dft", "known_error": "In 25 pure metals the vacancy's energy was 0.3 eV from the measured one on average and up to 1.1 eV off, and five vacancies other than O's in compounds with a gap were 0.2 to 1.1 eV too low; no alloy or metallic compound was checked, and of magnetic compounds only two oxides, whose O vacancies were 0.3 and 0.9 eV too high."}, "notes": ["It is in a supercell of 64 atoms that repeats every 11.1 Å.", "In the compound the chemical potential of As is at most its element's, and wherever it is lower, the vacancy costs less by as much.", "Only the neutral defect was calculated, though in a crystal with a gap a charged one may cost less.", "An element's sites are numbered in the order in which the structure lists them.", "The values leave out spin–orbit coupling."], "structure": {"cell": {"a": 12.473, "b": 5.562, "c": 5.561, "beta": 116.28}, "sites": [["Be", "4c", 0.1214, 0, 0.3804], ["Sn", "4c", 0.1241, 0.4876, 0.87], ["As", "2a", 0, 0.7955, 0], ["As", "4c", 0.2499, 0.7439, 0.6952], ["P", "2b", 0, 0.1954, 0.5]], "relaxed_in": "r²SCAN", "starting_structure": "a calculated one from the Open Quantum Materials Database"}, "values": {"formation_energy_with_its_atom_put_in_its_element_eV": 2.11, "the_same_with_no_atom_moved_eV": 3.01, "element_as": "black As (space group Cmce, not its usual form)", "change_of_net_moment_muB": 1.0}, "ground_state": {"method": "r²SCAN", "program": "dft", "energy_above_hull_meV_per_atom": 3, "magnetic_order": "none"}, "notes_on_the_results": {"notes": ["Of the sites that DFT relaxed, the cheapest is As2.", "Relaxing moves the nearest atoms: 2 Be by 0.39 Å outwards; 2 Sn by 0.36 Å inwards on average. The only distance that shortens by 0.4 Å or more, to under 3.6 Å, is Sn–Sn, from 3.96 to 3.34 Å.", "The crystal's gap in r²SCAN is 0.99 eV, and the vacancy leaves 1.0 empty states in it, about 0.6 eV above the valence band. Its filled levels lie up to about 0.2 eV above the valence band, so any electrons that it frees lie there or lower.", "A learned potential (PET-OMat) gave DFT its first guesses, and found no other low minimum by pushing the atoms around this vacancy. From the undistorted crystal, DFT reached the same energy. Also relaxed: As1, 0.05 eV higher (its largest move is Be's 0.42 Å and its shortest new contact is Sn–Sn at 3.31 Å).", "The remaining notes are on the crystal's structure and ground state.", "At its size, the gap in r²SCAN is typically 20 to 40% too narrow, by our tests, and can be under half the real one."]}, "run_times": {"this_property": ["The learned potential PET-OMat, relaxations of a supercell with a vacancy (63 atoms, 2 defect positions): 36 s on 16 vCPUs (AMD EPYC).", "r²SCAN relaxation in a fixed cell, 9 runs (6 k-points): from 26 s (63 atoms, 5 steps) to 1.8 min (63 atoms, spin-polarised, 4 steps) on 16 vCPUs (Intel Xeon), summing to 7.2 min.", "r²SCAN single point, 13 runs: from 17 s (8 atoms, 288 k-points) to 2.3 min (63 atoms, 36 k-points, spin-polarised) on 16 vCPUs (Intel Xeon), summing to 12 min.", "r²SCAN single point (8 atoms, 48 k-points): 11 s on 4 vCPUs (Intel Xeon).", "Together these used 5.2 vCPU-hours.", "Its runs, timed or not, include those on the perfect crystal, but not any shared ones behind its element's energy."]}}